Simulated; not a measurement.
{"series": "Al(C2H5)3F* + TiF3* → Al(C2H5)2F* + Ti(C2H5)F3*, on the clean faces of conductors", "what_changes": "the face", "about": "These values are gathered from the members' own records, and the series may have further members that aren't given here. A pair of members is compared in the methods that have both. The methods disagree on it if two put it in opposite orders, each by more than any stated margin, and it's otherwise too close to tell if one is within that margin. Signs are counted likewise. A percentage is null where the mean size is within the margin. Agreement between methods doesn't show that they're right.", "quantities": [{"quantity": "the reaction's energy, in eV", "methods_and_checks": ["Plane-wave PAW DFT. rev-vdW-DF2 made the structures and vibrations, from starts that learned potentials proposed, and r²SCAN+rVV10, optB88-vdW and RPBE are single points on those structures. optB88-vdW is close kin to rev-vdW-DF2, so their agreement shows little, and RPBE has no dispersion, so it binds large fragments too weakly. A star marks what is adsorbed. Each fragment is alone in its cell on a clean face, where a film that grows is crowded and rough. Energies are electronic, with no zero-point energy unless they say so. Against 9 binding energies of H, O and small molecules on Ru, Rh and Ir, derived from measurements, the mean absolute error was 0.33 eV (29% of the mean size) in rev-vdW-DF2, 0.49 (43%) in r²SCAN+rVV10, 0.33 (29%) in optB88-vdW and 0.29 (25%) in RPBE. In rev-vdW-DF2, all of them were too strong. RPBE's error is mostly that of NH₃ and two alkanes, which it binds too weakly or not at all. In rev-vdW-DF2, 7 differences between them of over 0.2 eV (0.61 on average) were 25% off, and 100% had the right sign. So rev-vdW-DF2 missed our pass mark (0.2 eV and 25%, with differences under 50% off and 85% right in sign). Trends between faces are barely tested. No measured case had a halogen, a precursor or a large ligand, or was on Mo or a compound. In all 26 whole reactions that were checked against tabulated enthalpies (of metal halides, carbonyls and RuO₄), all four methods put the way from the gaseous precursor to the film too far uphill, by a mean 1.6 to 1.9 eV a molecule (47% to 57% of the mean size). Their spread doesn't show this error, and how it's shared among the steps is unknown."], "members": [{"member": "Al₃Ti(110)", "note": "TiF3* has a moment in r²SCAN+rVV10 that differs from rev-vdW-DF2's by over 2 μB, so that energy may include the slab's own magnetism.", "rev-vdW-DF2": -0.82, "r²SCAN+rVV10": -0.82, "optB88-vdW": -0.69, "RPBE": -0.48}, {"member": "γ-TiAl(110)", "note": "TiF3* has a moment, but r²SCAN+rVV10 would make the whole slab a magnet. So that method ran without spin, and its energy includes rev-vdW-DF2's change with spin, of -0.01 eV. TiF3* has a moment in RPBE that differs from rev-vdW-DF2's by over 2 μB, so that energy may include the slab's own magnetism.", "rev-vdW-DF2": -0.97, "r²SCAN+rVV10": -1.27, "optB88-vdW": -0.82, "RPBE": -0.59}], "agreement": {"margin": 0.05, "all methods but RPBE": {"on_each_member's_sign": {"agree": 2, "disagree": 0}, "on_each_pair's_order": {"agree": 1, "disagree": 0}}, "all methods": {"on_each_member's_sign": {"agree": 2, "disagree": 0}, "on_each_pair's_order": {"agree": 1, "disagree": 0}}, "r²SCAN+rVV10 against rev-vdW-DF2": {"on_each_member's_sign": {"agree": 2, "disagree": 0}, "on_each_pair's_order": {"agree": 1, "disagree": 0}, "mean_difference": -0.15, "mean_absolute_difference_as_percent_of_the_mean_size": 16.8, "mean_absolute_difference_in_changes_between_members_as_percent_of_their_mean_size": 200.0}, "optB88-vdW against rev-vdW-DF2": {"on_each_member's_sign": {"agree": 2, "disagree": 0}, "on_each_pair's_order": {"agree": 1, "disagree": 0}, "mean_difference": 0.14, "mean_absolute_difference_as_percent_of_the_mean_size": 15.6, "mean_absolute_difference_in_changes_between_members_as_percent_of_their_mean_size": 13.3}, "RPBE against rev-vdW-DF2": {"on_each_member's_sign": {"agree": 2, "disagree": 0}, "on_each_pair's_order": {"agree": 1, "disagree": 0}, "mean_difference": 0.36, "mean_absolute_difference_as_percent_of_the_mean_size": 40.2, "mean_absolute_difference_in_changes_between_members_as_percent_of_their_mean_size": 26.7}}}, {"quantity": "the barrier, as the rise from the reactants to the highest of them, the top and the products, in eV", "methods_and_checks": ["Plane-wave PAW DFT. rev-vdW-DF2 made the structures and vibrations, from starts that learned potentials proposed, and r²SCAN+rVV10, optB88-vdW and RPBE are single points on those structures. optB88-vdW is close kin to rev-vdW-DF2, so their agreement shows little, and RPBE has no dispersion, so it binds large fragments too weakly. A star marks what is adsorbed. Each fragment is alone in its cell on a clean face, where a film that grows is crowded and rough. Energies are electronic, with no zero-point energy unless they say so. Against 15 barriers of small molecules on Ru, Rh, Ir and NiAl, derived from measurements (three are those of functionals that match molecular beams, one of them RPBE), the mean absolute error was 0.41 eV (46% of the mean size) in rev-vdW-DF2, 0.50 (55%) in r²SCAN+rVV10, 0.35 (39%) in optB88-vdW and 0.16 (18%) in RPBE. On average rev-vdW-DF2 put the 7 from the gas 0.56 eV (77%) too low, the 5 splittings on the surface 0.29 eV (31%) too low and the 3 recombinations 0.28 eV (22%) too high. In rev-vdW-DF2, 29 differences between them of over 0.2 eV (0.87 on average) were 58% off, and 86% had the right sign. So rev-vdW-DF2 missed our pass mark (0.2 eV and 25%, with differences under 50% off and 85% right in sign). RPBE met it. Trends between faces are barely tested. No measured case had a halogen, a precursor or a large ligand, or was on Mo or a silicide. In all 26 whole reactions that were checked against tabulated enthalpies (of metal halides, carbonyls and RuO₄), all four methods put the way from the gaseous precursor to the film too far uphill, by a mean 1.6 to 1.9 eV a molecule (47% to 57% of the mean size). Their spread doesn't show this error, and how it's shared among the steps is unknown."], "members": [{"member": "Al₃Ti(110)", "note": "In DFT a rough band between a minimum of the reactants and one of the products showed no saddle above both, so the top is the highest minimum on it. TiF3* has a moment in r²SCAN+rVV10 that differs from rev-vdW-DF2's by over 2 μB, so that energy may include the slab's own magnetism.", "rev-vdW-DF2": 0.09, "r²SCAN+rVV10": 0.17, "optB88-vdW": 0.11, "RPBE": 0.34}, {"member": "γ-TiAl(110)", "note": "TiF3* has a moment, but r²SCAN+rVV10 would make the whole slab a magnet. So that method ran without spin, and its energy includes rev-vdW-DF2's change with spin, of -0.01 eV. TiF3* has a moment in RPBE that differs from rev-vdW-DF2's by over 2 μB, so that energy may include the slab's own magnetism. The minimum just before the top, with the reactants side by side, lies 0.37 eV below them apart, so the barrier from there is that much higher.", "r²SCAN+rVV10": 0.54, "optB88-vdW": 0.66, "RPBE": 0.83}]}]}